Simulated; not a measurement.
{"formula": "Mn2Co", "space_group": "I4/mmm", "property": "electric field gradients and quadrupole couplings", "method": {"name": "r²SCAN", "program": "dft", "known_error": "In our tests on 74 crystals, none a known magnet or with a U, 83 quadrupole couplings lay typically 10% from the measured ones, but small ones can be far off, and in four salts with nearly degenerate d orbitals Fe's Mössbauer splittings were mostly 1.6 to 3 times too large."}, "notes": ["The gradients are for atoms at rest. Vzz is the tensor's principal value of largest size. A coupling is the size of eQVzz/h, for the isotope's tabulated quadrupole moment Q (Stone, IAEA, INDC(NDS)-0833, 2021).", "The gradients are those of the magnetic state, whose order, uneven filling of the orbitals or slight distortion can give a site a gradient or an asymmetry that the structure's symmetry forbids. Where it makes a site's atoms differ, the largest is given. An NQR line leaves out the hyperfine field of that order, which would split it.", "The remaining notes are on the crystal's structure and ground state.", "r²SCAN can give a metal moments that are too large, or that the real one lacks, and can choose the wrong order.", "r²SCAN's large moments on Mn made several metals' volumes over 5% too large in our tests."], "caution": "Some of these results are doubtful; see the notes after them.", "values": {"sites": {"Mn": {"Vzz_1e21_V_per_m2": -0.9, "asymmetry": 0.01, "isotope": "55Mn", "quadrupole_coupling_size_MHz": 7.21, "highest_NQR_line_MHz": 2.16}, "Co": {"Vzz_1e21_V_per_m2": 1.59, "asymmetry": 0.0, "Vzz_axis": "along c", "isotope": "59Co", "quadrupole_coupling_size_MHz": 16.1, "highest_NQR_line_MHz": 3.45}}}, "structure": {"cell": {"a": 2.974, "c": 8.509}, "sites": [["Mn", "4e", 0, 0, 0.3385], ["Co", "2a", 0, 0, 0]], "relaxed_in": "r²SCAN", "starting_structure": "a calculated one from the Alexandria database"}, "ground_state": {"method": "r²SCAN", "program": "dft", "energy_above_hull_meV_per_atom": 0, "magnetic_order": "antiferromagnetic"}, "notes_on_the_results": {"notes": ["By Löwdin's projections, Co's d orbitals hold 7.87 electrons, and dxy + dx²−y² − (dxz + dyz)/2 − dz² is −0.01, with z along the axis of Vzz. These counts move charge from anions to cations, so they compare only between sites with like neighbours, and to about 0.03 electron. A positive imbalance makes Vzz more positive, but uneven p orbitals, which aren't counted, often outweigh it.", "At Mn, a coarser mesh of k-points may change the gradient by up to a quarter, or by 0.04 × 10²¹ V/m² where it is small.", "The remaining notes are on the crystal's structure and ground state.", "The crystal's relaxation moved far from the starting structure.", "The crystal's relaxation began in space group C2/m with 6 atoms in the primitive cell, and ended within 0.03 Å of the higher symmetry of space group I4/mmm."]}, "run_times": {"this_property": ["r²SCAN single point with electric field gradients, 2 runs (12 atoms, spin-polarised): 52 s (594 k-points) and 65 s (1,188 k-points) on 16 vCPUs (AMD EPYC).", "r²SCAN single point (12 atoms, 594 k-points, spin-polarised): 70 s on 16 vCPUs (AMD EPYC).", "Together these used 50 vCPU-minutes."]}}